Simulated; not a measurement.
{"formula": "Li8CdGa2", "space_group": "R-3m", "property": "relaxed structure and formation energy", "method": {"name": "r²SCAN", "program": "dft", "known_error": "On alloys and other crystals with few anions or none in our tests, it missed measured formation enthalpies by 0.05 eV per atom and volumes by 1.5% on average. Its competing phases and elements may have used any of our builds. Put on one zero, their energies agreed within 0.13 meV per atom in nine of ten, but about one magnetic run in fifty ended in another state."}, "notes": ["A learned potential took the relaxation's first steps, and DFT finished it. No distortion of lower symmetry was looked for, except any that an order of spins or orbitals brings, so the crystal may be unstable against one.", "The hull is built from a list of measured and predicted phases of these elements, in the same method. Most of those were relaxed by a learned potential and then loosely by DFT, which in a few left the potential's cell as it was.", "The states at the Fermi level are averaged over about 0.1 eV.", "A label such as Li1 counts that element's sites, in the structure's order.", "The formation energy is relative to bcc Li, hcp Cd and α-Ga.", "Our list of phases has no other structure of this formula, so none was compared."], "structure": {"cell": {"a": 4.557, "c": 30.408}, "sites": [["Li", "6c", 0, 0, 0.0939], ["Li", "6c", 0, 0, 0.1792], ["Li", "6c", 0, 0, 0.2679], ["Li", "6c", 0, 0, 0.3678], ["Cd", "3a", 0, 0, 0], ["Ga", "6c", 0, 0, 0.4581]], "relaxed_in": "r²SCAN", "before_relaxation": {"source": "a calculated one from the Open Quantum Materials Database", "space_group": "R-3m", "cell": {"a": 4.49, "c": 30.175}, "sites": [["Li", "6c", 0, 0, 0.0932], ["Li", "6c", 0, 0, 0.1785], ["Li", "6c", 0, 0, 0.2669], ["Li", "6c", 0, 0, 0.367], ["Cd", "3a", 0, 0, 0], ["Ga", "6c", 0, 0, 0.4569]]}}, "values": {"formation_energy_eV_per_atom": -0.23, "energy_above_hull_meV_per_atom": 11, "cohesive_energy_eV_per_atom": 1.99, "band_gap_eV": 0.0, "states_at_fermi_level_per_eV_per_atom": 0.34, "unenhanced_sommerfeld_coefficient_mJ_per_K2_per_mol_of_atoms": 0.81, "density_g_per_cm3": 2.8, "volume_Å3_per_atom": 16.57, "magnetic_order": "none", "dimensions_of_bonding": 3, "is_polar": false, "nearest_neighbours_Å": {"Ga–Ga": 2.55, "Li–Li": 2.59, "Li–Ga": 2.75, "Li–Cd": 2.83}, "neighbours": {"Li1": "10 Li (4 at 2.59 to 2.77 and 6 at 3.19 to 3.21 Å), 3 Ga at 2.79 Å and 1 Cd at 2.86 Å", "Li2": "5 Li (1 at 2.59, 1 at 2.70 and 3 at 2.74 Å) and 6 Ga (3 at 2.78 and 3 at 3.11 Å)", "Li3": "8 Li at 2.70 to 3.04 Å, 3 Ga at 3.19 Å and 3 Cd at 3.30 Å", "Li4": "1 Ga at 2.75 Å, 10 Li at 2.79 to 3.36 Å and 3 Cd at 2.83 Å", "Cd": "14 Li (6 at 2.83, 2 at 2.86 and 6 at 3.30 Å)", "Ga": "1 Ga at 2.55 Å and 13 Li at 2.75 to 3.19 Å"}, "lowest_mixture_of_other_formulas": [{"formula": "Li2Ga", "space_group": "Cmcm", "share_of_atoms": 0.545, "formation_energy_eV_per_atom": -0.323, "structure_is_from": "the Materials Project"}, {"formula": "Li4Cd", "space_group": "I4/m", "share_of_atoms": 0.455, "formation_energy_eV_per_atom": -0.142, "structure_is_by_analogy": true}], "energy_above_that_mixture_meV_per_atom": 11}, "notes_on_the_results": {"notes": ["The relaxed crystal is itself among the listed phases, one from OQMD.", "No moments survive from a start with parallel spins."]}, "run_times": {"relaxation_and_ground_state": ["The learned potential PET-MAD, first guess at the structure, which DFT may not use (11 atoms): 16 s on 4 vCPUs (AMD EPYC).", "r²SCAN single point, 4 runs (11 atoms): from 4 s (242 k-points, light settings) to 16 s (578 k-points) on 4 vCPUs, summing to 39 s.", "r²SCAN relaxation (11 atoms, 256 k-points, 6 steps): 9 s on 4 vCPUs (AMD EPYC 9R45).", "r²SCAN single point with band energies (11 atoms, 338 k-points, bands at 156 k-points): 9 s on 4 vCPUs (AMD EPYC 9R45).", "Together these used 4.9 vCPU-minutes."]}}